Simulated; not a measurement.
{"formula": "Tl2NiCl3F", "space_group": "Immm", "property": "effective masses", "method": {"name": "r²SCAN+U without spin–orbit coupling or phonons, as the bare bands' conductivity masses, averaged over each edge's carriers at 300 K", "program": "The DFT code and BoltzTraP2 26.3.1"}, "notes": ["A carrier's mass is the harmonic mean over directions.", "The distance to the next band is the least at one k-point, among the states within 0.1 eV of the edge.", "Spin–orbit coupling on its heavy atoms can change the masses markedly.", "The moments are held in their order, which a real crystal may have lost at 300 K. Another order, even of nearly the same energy, can halve or double a heavy mass.", "Values are capped at 50 mₑ. A heavier mass is only rough, and the interpolation's noise can make it far too light.", "These masses can depend strongly on the U, and with the same U two codes differed by a quarter in one of our tests. Real carriers in such a crystal may hop as small polarons, which are left out.", "The remaining notes are on the crystal's structure and ground state.", "In our tests on five chlorides and bromides, the gap in r²SCAN with a U was up to 1.5 eV too narrow. We have tested no fluoride, whose gap may be several eV too narrow.", "r²SCAN+U can choose the wrong magnetic order, or give one to a crystal that really has none."], "caution": "Some of these results are doubtful; see the notes after them.", "values": {"electron_mass_mₑ": 14, "electron_masses_by_direction_mₑ": {"along a": 13, "along b": 14, "along c": 16}, "electron_density_of_states_mass_mₑ": 8.3, "effective_density_of_conduction_states_at_300_K_per_cm3": 6e+20, "distance_to_the_next_conduction_band_of_its_spin_eV": 0.36, "hole_mass_mₑ": 0.73, "hole_masses_by_direction_mₑ": {"along b": 0.42, "along a": 0.58, "along c": "over 50"}, "hole_density_of_states_mass_mₑ": 1.8, "effective_density_of_valence_states_at_300_K_per_cm3": 6.1e+19, "distance_to_the_next_valence_band_of_its_spin_eV": 0.18}, "structure": {"cell": {"a": 4.026, "b": 5.015, "c": 16.389}, "sites": [["Tl", "4i", 0, 0, 0.3529], ["Ni", "2a", 0, 0, 0], ["Cl", "2d", 0.5, 0, 0.5], ["Cl", "4i", 0, 0, 0.1467], ["F", "2b", 0, 0.5, 0.5]], "relaxed_in": "r²SCAN+U (U = 2.4 eV on Ni)", "starting_structure": "a calculated one from the Alexandria database"}, "ground_state": {"method": "r²SCAN+U", "program": "dft", "energy_above_hull_meV_per_atom": 30, "magnetic_order": "antiferromagnetic"}, "notes_on_the_results": {"notes": ["Holes: 0.42 mₑ along b, 0.58 along a and 150 along c, with a harmonic mean of 0.73. Their density-of-states mass, with all bands and valleys, is 1.81 mₑ. At the edge's own wavevector, the next band of its spin lies 0.25 eV lower. Among the states within 0.1 eV of the edge, that vertical distance falls to about 0.18 eV.", "The magnetic cell is twice as large as the crystal's primitive cell. That folds the bands, so the next band can be the same one, brought from another wavevector."], "on_the_method": {"known_error": "We have no test on magnets or on bands as narrow as its electrons', whose masses depend strongly on the functional and the U, and whose real carriers often hop as small polarons."}}, "run_times": {"this_property": ["r²SCAN+U single point with band energies, 7 runs (14 atoms, 135 k-points, spin-polarised): from 27 s (bands at 53 k-points) to 1.7 min (bands at 320 k-points) on 16 vCPUs, summing to 5.3 min.", "BoltzTraP2, band interpolation and Boltzmann transport (14 atoms, 10 bands, 651 irreducible k-points): 20 s on 4 vCPUs (AMD EPYC).", "Together these used 86 vCPU-minutes."]}}